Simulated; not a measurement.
{"formula": "Sr2IrAgN", "space_group": "P4/mmm", "property": "Bader charges", "method": {"name": "r²SCAN, with Bader's analysis of the density", "program": "our DFT code", "known_error": "In our tests on over 100 crystals, our DFT code's and VASP's mean charges of an element differed by 0.01 e in the median, and by about 0.3 e at most, in perchlorates, where our DFT code's match a calculation with all the electrons."}, "notes": ["A Bader charge is not an oxidation state: in a salt it's usually smaller, and in an alloy it also counts how the atoms share the space.", "Our own script averages the atoms' charges, and gives any maximum of the density on a bond between two like atoms of a non-metal or metalloid to those atoms.", "Electrons between the atoms, as in an electride, count as an atom's unless the density has a maximum there.", "The values leave out spin–orbit coupling."], "structure": {"cell": {"a": 5.441, "c": 3.77}, "sites": [["Sr", "2e", 0, 0.5, 0.5], ["Ir", "1a", 0, 0, 0], ["Ag", "1c", 0.5, 0.5, 0], ["N", "1b", 0, 0, 0.5]], "relaxed_in": "r²SCAN", "starting_structure": "a calculated one from the Open Quantum Materials Database"}, "values": {"mean_charges_e": {"Sr": 1.37, "Ir": -0.44, "Ag": -0.98, "N": -1.33}, "mean_basin_volumes_Å3": {"Sr": 18.9, "Ir": 28.4, "Ag": 33.0, "N": 12.5}}, "ground_state": {"method": "r²SCAN", "program": "our DFT code", "energy_above_hull_meV_per_atom": 0, "magnetic_order": "none"}, "run_times": {"this_property": ["Our DFT code, r²SCAN single point with Bader charges (5 atoms, 784 k-points): 11 s on 4 vCPUs (AMD EPYC)."]}}